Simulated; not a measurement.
{"what": "The passage of one Cd atom through monolayer h-BN with a six-atom hole (one ring).", "series": ["Metals through monolayer h-BN with a six-atom hole (one ring) (the metal changes)", "Cd through openings in monolayer h-BN (the opening changes)", "Cd through sheets with a six-atom hole (one ring) (the sheet changes)"], "method": "Plane-wave PAW DFT in our DFT code, with a smooth cutoff about 510 eV, Gaussian smearing of 0.01 eV, a dipole correction and a search for lower electronic states at each minimum and top. Structures, and every value that names no other method, are from r²SCAN+rVV10 on Γ alone, at its own lattice constant. The values of HSE06+rVV10, rev-vdW-DF2, RPBE are single points at those structures, and not their own minima or saddles. HSE06's rVV10 has our DFT code's own fitted damping. RPBE has no dispersion. The periodic cell is neutral, with one guest, and the sheet free-standing, with no substrate, metal film or field. Energies are static, with no zero-point or thermal terms, and with collinear spin and no spin–orbit coupling.", "search": "The learned potential PET-MAD-S 1.6 proposed the structures: it dropped the atom on up to ten spots of each face (or of one, where they're alike) and put it at 16 random places in the sheet, all within 3.5 Å of the defect's middle. The minima and tops given here were then relaxed in r²SCAN+rVV10, with every atom free and the cell fixed, the tops by a climbing elastic band. The atom was also dropped into the widest channel, and straight over the potential's best landing, in r²SCAN+rVV10 itself. The path is the lowest over all those hops, which may be joined through copies by symmetry. Hops that looked far lower than the highest weren't climbed. No path was tried on which the atom stays behind in place of one of the sheet's, so a lower route may exist.", "lab_check": "The barriers are unchecked, as we found no measured one for a metal's passage through a known opening. Against related measurements, mostly on supported sheets or bulk crystals, r²SCAN+rVV10 missed two of our marks. Taking a top under the free atom's energy plus 0.3 eV as passable, it gave 4 of 5 reported outcomes (3 of them inferred with DFT's help), but not the only one that was blocked, Au at bilayer silica. For K on graphene it gave a binding 46% (0.46 eV) stronger, and a height just over 7% lower, than those on graphite, against marks of 25% and 7%. It met our marks on 6 bond lengths in graphene's holes (1.2% off on average; 4 are EXAFS fits of N-doped carbon powders) and on adatoms' sites and magnetism (5 of 6 right, but not Co's site).", "known_errors": "The search can miss a lower path or minimum. A second one, with other random starts and twice the effort, moved 5 of 58 random cases' barriers by over 0.1 eV: one down by 0.4 eV (53%), and four up by 8 to 14%. Another learned potential led DFT to a barrier over 0.1 eV lower in 2 of 27 (by 4 to 5%), and to such a deeper minimum in 1 of 28 (by 7% of its binding). Cells about twice as large moved 10 barriers by 0.05 eV on average (1.5% of their mean, but 45% of the smallest), and their binding energies by up to 7%, though the cases that depend most on the k-mesh weren't among them. In 4 cases VASP, on the same structures, differed by up to 0.02 eV in the barrier (at most 8%) and up to 0.13 eV in the binding energy (29% of that one).", "definitions": "A minimum counts if the guest has pulled none of the sheet's atoms from its place and lies within 4.3 Å of the defect's axis, or else only where no other was found. A landing is the lowest such one that an atom dropped from that side relaxed into, which can lie within the sheet, or at which the proposed paths stopped at over 0.5 Å from the middle on that side, if the way from there has the same top. A barrier is the path's top over that landing, so it leaves out the energy to get away again afterwards. The binding energy is the free atom's and the empty sheet's, less that of the deepest minimum that counts, which needn't lie on the path. A height is over the sheet's middle plane, as that lies about the atom. The solid metal is hcp Cd.", "empty_sheet": {"cell": "B33N33", "unstrained_lattice_constant_A": 2.499, "faces_are_alike": true, "widest_straight_channel_radius_to_the_nuclei_A": 2.84, "buckling_A": 0.01, "cell_moment_muB": {"r²SCAN+rVV10": 0.0, "HSE06+rVV10": 0.0, "rev-vdW-DF2": 0.0, "RPBE": 0.0}, "highest_filled_and_lowest_empty_level_from_the_upper_vacuum_eV": {"r²SCAN+rVV10": [-5.41, -2.42], "HSE06+rVV10": [-6.14, -2.23]}, "about": "This is the lowest form that was found from starts near the plain cut. One whose atoms have hopped to other sites could be lower.", "largest_move_as_the_opening_relaxed_A": 0.33}, "free_atom_moment_muB": {"r²SCAN+rVV10": 0.0, "HSE06+rVV10": 0.0, "rev-vdW-DF2": 0.0, "RPBE": 0.0}, "outcome": "From above the atom relaxes as far as it does from below, so no barrier was found on the way in. What holds it back is the depth of its minimum. In r²SCAN+rVV10 the opening holds the atom 2.2 eV more tightly than the perfect sheet does, so getting away costs more than passing.", "energies": {"barrier_from_above_eV": {"r²SCAN+rVV10": 0.0}, "binding_energy_eV": {"r²SCAN+rVV10": 2.39, "HSE06+rVV10": 2.2, "rev-vdW-DF2": 1.91, "RPBE": 1.49}, "deepest_minimum_over_the_solid_metal_eV": {"r²SCAN+rVV10": -1.07}, "deepest_minimum_over_an_adatom_on_the_perfect_sheet_eV": {"r²SCAN+rVV10": -2.22, "HSE06+rVV10": -2.03, "rev-vdW-DF2": -1.78, "RPBE": -1.61}}, "agreement": {"binding_energy": "The 4 functionals span 0.90 eV (38% of r²SCAN+rVV10's value), and agree on the sign."}, "landing_from_above": {"height_A": -0.0, "nearest_neighbours_A": {"N": [2.21]}, "guest_hirshfeld_moment_muB": 0.36, "guest_bader_charge_e": 0.75, "largest_move_of_a_sheet_atom_A": 0.25, "cell_moment_muB": {"r²SCAN+rVV10": 2.0, "HSE06+rVV10": 2.0, "rev-vdW-DF2": 2.0, "RPBE": 2.0}, "highest_filled_and_lowest_empty_level_from_the_upper_vacuum_eV": {"r²SCAN+rVV10": [-5.15, -3.84], "HSE06+rVV10": [-5.69, -3.73]}}, "structures": {"about": "Cartesian positions in Å, from r²SCAN+rVV10, of the guest and of 24 of the sheet's atoms about its way.", "cell": [[14.996, 0.0, 0.0], [-7.498, 12.987, 0.0], [0.0, 0.0, 14.0]], "empty": ["B -1.15 3.59 0.00", "N 0.00 2.84 0.00", "B 2.54 -2.80 0.00", "N 3.76 -3.61 0.00", "N 2.46 -1.42 0.00", "B 2.79 1.61 0.00", "N 3.77 0.70 0.00", "B 1.15 3.59 0.00", "N 2.49 2.91 0.01", "B 3.69 -0.80 0.00", "N 5.00 -1.45 0.00", "B 5.03 1.44 0.00", "B 3.77 3.64 0.01", "N -3.77 0.70 0.00", "B -1.27 -5.08 0.00", "B -2.54 -2.80 0.00", "N -1.28 -3.61 0.00", "B -3.69 -0.80 0.00", "N -2.46 -1.42 0.00", "B -2.79 1.61 0.00", "N -2.49 2.91 -0.01", "B 1.27 -5.08 0.00", "B 0.00 -3.22 0.00", "N 1.28 -3.61 0.00"], "landing_from_above": ["Cd 0.59 -0.34 0.00", "B -1.16 3.59 0.01", "N 0.00 2.82 0.00", "B 2.51 -2.86 0.00", "N 3.76 -3.61 0.00", "N 2.51 -1.45 0.00", "B 2.57 1.48 0.00", "N 3.75 0.71 0.00", "B 1.19 3.56 0.00", "N 2.49 2.87 0.00", "B 3.73 -0.75 0.00", "N 5.01 -1.45 0.00", "B 5.01 1.44 0.00", "B 3.75 3.61 0.00", "N -3.77 0.70 0.00", "B -1.25 -5.05 0.00", "B -2.49 -2.81 0.00", "N -1.24 -3.60 0.00", "B -3.69 -0.79 0.00", "N -2.45 -1.41 0.00", "B -2.81 1.62 0.00", "N -2.49 2.92 0.01", "B 1.25 -5.06 0.00", "B 0.01 -2.96 0.00", "N 1.26 -3.61 0.00"]}, "run_times": ["relaxation with r²SCAN+rVV10 in our DFT code (2 atoms): 4 s on 8 vCPUs (AMD EPYC).", "starting structures, relaxed by the learned potential PET-MAD-S 1.6 (66 atoms): 75 s on 4 vCPUs (AMD EPYC).", "r²SCAN+rVV10 relaxations in our DFT code, with searches for lower electronic states, 22 runs (66 to 67 atoms): 25 to 1,138 s each on 16 vCPUs (AMD EPYC, AMD EPYC 9755, Intel Xeon).", "a search for resting places and paths, by the learned potential PET-MAD-S 1.6 (67 atoms): 166 s on 8 vCPUs (AMD EPYC).", "single points in our DFT code, with searches for lower electronic states, by r²SCAN+rVV10, rev-vdW-DF2, RPBE, 3 runs (1 to 67 atoms): 33 to 507 s each on 16 vCPUs (AMD EPYC, Intel Xeon).", "HSE06+rVV10 single point in our DFT code, started from r²SCAN+rVV10's, with searches for lower electronic states (67 atoms): 29 s on one H100.", "HSE06+rVV10 single point in our DFT code, started from r²SCAN+rVV10's, with searches for lower electronic states, 2 runs (1 to 66 atoms): 11 to 21 s each on one H200.", "r²SCAN+rVV10 relaxation of the solid metal in our DFT code (2 atoms): 16 s on 8 vCPUs (Intel Xeon)."]}